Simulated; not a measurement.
{"formula": "Sr2Rh4GaAs3", "space_group": "P-4m2", "property": "Bader charges", "method": {"name": "r²SCAN, with Bader's analysis of the density", "program": "our DFT code", "known_error": "In our tests on over 100 crystals, our DFT code's and VASP's mean charges of an element differed by 0.01 e in the median, and by about 0.3 e at most, in perchlorates, where our DFT code's match a calculation with all the electrons."}, "notes": ["Sites are numbered by element in the order of the structure's list, and are given only where an element's atoms differ by 0.05 e or more.", "A Bader charge is not an oxidation state: in a salt it's usually smaller, and in an alloy it also counts how the atoms share the space.", "Our own script averages the atoms' charges, and gives any maximum of the density on a bond between two like atoms of a non-metal or metalloid to those atoms.", "Electrons between the atoms, as in an electride, count as an atom's unless the density has a maximum there."], "structure": {"cell": {"a": 4.252, "c": 10.264}, "sites": [["Sr", "2g", 0, 0.5, 0.2534], ["Rh", "1a", 0, 0, 0], ["Rh", "1b", 0.5, 0.5, 0], ["Rh", "2g", 0, 0.5, 0.6275], ["Ga", "1c", 0.5, 0.5, 0.5], ["As", "1d", 0, 0, 0.5], ["As", "2g", 0, 0.5, 0.8672]], "relaxed_in": "r²SCAN", "starting_structure": "a calculated one from the Alexandria database"}, "values": {"mean_charges_e": {"Sr": 1.39, "Rh": -0.54, "Ga": 0.4, "As": -0.33}, "charges_of_unlike_sites_e": {"Rh1": -0.32, "Rh2": -0.32, "Rh3": -0.77}, "mean_basin_volumes_Å3": {"Sr": 17.1, "Rh": 19.8, "Ga": 14.7, "As": 19.1}}, "ground_state": {"method": "r²SCAN", "program": "our DFT code", "energy_above_hull_meV_per_atom": 51, "magnetic_order": "none"}, "run_times": {"this_property": ["Our DFT code, r²SCAN single point with Bader charges (10 atoms, 486 k-points): 61 s on 4 vCPUs (Intel Xeon)."]}}